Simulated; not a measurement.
{"formula": "CePO4", "space_group": "P2_1/c", "property": "relaxed structure and ground state", "method": {"name": "r²SCAN", "program": "dft", "in_general": "The crystal is relaxed with density functional theory in a plane-wave PAW code, using r²SCAN, a meta-GGA functional, with spin. DFT starts from a learned potential's guess (PET-MAD or PET-OMat) where that lies near the starting structure, and from the starting structure too where the guess goes far. A few collinear magnetic orders are tried wherever a moment survives, and the relaxation keeps the starting symmetry unless such an order lowers it. All this is at 0 K, for perfectly ordered crystals, without zero-point energy, spin–orbit coupling, a Hubbard U or long-range dispersion forces."}, "notes": ["r²SCAN leaves the 4f electron of trivalent Ce at the Fermi level, which can make an insulator a metal. A partly filled 4f shell has several states in r²SCAN, and a calculation can end in one that is up to 0.1 eV per atom above the lowest."], "caution": "Some of these results are doubtful; see the notes after them.", "structure": {"cell": {"a": 6.475, "b": 7.045, "c": 8.216, "beta": 126.25}, "sites": [["Ce", "4e", 0.1841, 0.1593, 0.2848], ["P", "4e", 0.3069, 0.6632, 0.1946], ["O", "4e", 0.1157, 0.669, 0.6172], ["O", "4e", 0.1925, 0.5064, 0.2495], ["O", "4e", 0.3319, 0.6058, 0.026], ["O", "4e", 0.4185, 0.2141, 0.1284]], "relaxed_in": "r²SCAN", "starting_structure": "a measured one from the Crystallography Open Database", "before_relaxation": {"space_group": "P2_1/c", "cell": {"a": 6.465, "b": 7.016, "c": 8.215, "beta": 126.52}, "sites": [["Ce", "4e", 0.1817, 0.1591, 0.2818], ["P", "4e", 0.3077, 0.6635, 0.1953], ["O", "4e", 0.1171, 0.668, 0.6189], ["O", "4e", 0.195, 0.5055, 0.2492], ["O", "4e", 0.3297, 0.6054, 0.0255], ["O", "4e", 0.416, 0.2164, 0.1268]]}}, "values": {"volume_Å3_per_atom": 12.59, "density_g_per_cm3": 5.17, "formation_energy_eV_per_atom": -3.246, "cohesive_energy_eV_per_atom": 6.37, "band_gap_eV": 0.95, "least_direct_gap_eV": 0.95, "magnetic_order": "ferromagnetic", "net_spin_moment_μB_per_formula_unit": 1.0, "largest_atomic_spin_moment_μB": 0.95}, "measured": ["Measured at an unlisted temperature: a = 6.465 Å, b = 7.016 Å, c = 8.215 Å and β = 126.52° (Ni et al., American Mineralogist 80, 21, 1995; COD 9001648). The relaxed volume is 0.9% larger. In the measured cell, the relaxed fractional coordinates put every atom within 0.03 Å of its measured place."], "notes_on_the_results": {"notes": ["Relaxed CePO₄: space group P2_1/c, 24 atoms in the primitive cell, 12.59 Å³ per atom, 5.17 g/cm³", "Neighbours: Ce has 9 O at 2.45 to 2.78 Å [1 more O at 3.21 Å]. P has 4 O (1 at 1.53, 2 at 1.54 and 1 at 1.55 Å). O1 has 1 P at 1.55 Å and 3 Ce (1 at 2.59, 1 at 2.66 and 1 at 2.78 Å). O2 has 1 P at 1.54 Å and 2 Ce at 2.47 and 2.52 Å. O3 has 1 P at 1.54 Å and 2 Ce at 2.47 and 2.57 Å. O4 has 1 P at 1.53 Å and 2 Ce at 2.45 and 2.53 Å.", "Formation energy: −3.246 eV per atom, from fcc Ce (space group Fm-3m), black P (space group Cmce; measured enthalpies usually start from red P or else from white P, which lies higher) and O₂ molecules.", "Magnetism: undecided, since the lowest states are too close to rank with confidence. One has opposed spins and no net moment, and the results here are for another, which is ferromagnetic, with a net moment of 1.00 μB per formula unit (μ₀M = 0.154 T). The moments within atomic spheres, whose radii are about 0.4 of each atom's shortest bond and so grow with it, are Ce 0.95 μB.", "This is the lowest state found from 15 collinear starts. On the structure relaxed from parallel spins, rougher runs with fewer k-points give the states these energies in meV per Ce, by the share of Ce–Ce pairs that are opposed: none at 4.10 Å, all at 4.14 Å, none at 4.30 Å and all at 5.38 Å, −1.2; none at 4.10 Å, all at 4.14 Å, all at 4.30 Å and all at 5.38 Å, −1.1; all at 4.10 Å, all at 4.14 Å, all at 4.30 Å and none at 5.38 Å, −1.0; half at 4.10 Å, none at 4.14 Å, half at 4.30 Å and half at 5.38 Å, −1.0; parallel, 0. The differences below zero are too small for those runs to tell, and weren't followed up. The gap depends on the order: in r²SCAN and on the same k-points, the other state, with opposed spins and no net moment, has a gap that is 0.07 eV wider. The list leaves out further states, from −0.8 up.", "Band gap (r²SCAN): 0.95 eV, direct, at the zone-boundary point k = (0.5, 0, 0). Both edges belong to the majority spin. Here k is in the reciprocal axes of the conventional cell."]}, "run_times": {"this_calculation": ["The learned potential PET-MAD, first guess at the structure, which DFT may not use (24 atoms): 14 s on 4 vCPUs (AMD EPYC).", "r²SCAN single point, 21 runs (spin-polarised): from 18 s (24 atoms, 40 k-points, light settings) to 17 min (24 atoms, 126 k-points) on 16 vCPUs, summing to 53 min.", "r²SCAN single point (24 atoms, 40 k-points, light settings): 53 s on 4 vCPUs (Intel Xeon).", "r²SCAN relaxation, with its SCF unconverged (24 atoms, 60 k-points, spin-polarised): 1.7 min on 16 vCPUs (AMD EPYC).", "r²SCAN relaxation (24 atoms, 60 k-points, spin-polarised, 7 steps): 6.3 min on 16 vCPUs (AMD EPYC).", "r²SCAN single point, with its SCF unconverged (24 atoms, 126 k-points, spin-polarised): 13 min on 16 vCPUs (Intel Xeon).", "r²SCAN single point with band energies, 2 runs (24 atoms, 126 k-points, spin-polarised): 2.7 min (bands at 42 k-points) and 3.1 min (bands at 163 k-points) on 16 vCPUs (AMD EPYC).", "Together these used 21 vCPU-hours."]}}